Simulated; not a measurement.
{"formula": "Ge5As2Te8", "space_group": "P-3m1", "property": "band gap", "method": {"name": "HSE06, without phonons or spin–orbit coupling, but for the values that name the coupling", "program": "dft"}, "notes": ["HSE06's band edges were sought on its k-mesh, at points where the ground state's bands lie at or near their edges, and where its own levels pointed to a narrower gap. So a place that symmetry doesn't fix is usually taken from those bands, and is only rough.", "The change that spin–orbit coupling makes to the gap is from HSE06 made self-consistent with it.", "The gap with the coupling is the one to compare with measurement.", "In our tests on 16 gaps under 4 eV, HSE06 with the coupling was 0.2 eV narrower than measured on average, and it can be 1 eV narrower in an ionic crystal.", "Coordinates of k are in the reciprocal axes of the conventional cell."], "caution": "Some of these results are doubtful; see the notes after them.", "structure": {"cell": {"a": 4.148, "c": 27.017}, "sites": [["Ge", "1a", 0, 0, 0], ["Ge", "2d", "1/3", "2/3", 0.1285], ["Ge", "2d", "1/3", "2/3", 0.7425], ["As", "2c", 0, 0, 0.3883], ["Te", "2c", 0, 0, 0.1921], ["Te", "2d", "1/3", "2/3", 0.32], ["Te", "2d", "1/3", "2/3", 0.5553], ["Te", "2d", "1/3", "2/3", 0.936]], "relaxed_in": "r²SCAN+rVV10", "starting_structure": "a calculated one from the Materials Project"}, "values": {"band_gap_eV": 0.24, "gap_type": "indirect", "valence_top_at": "A", "conduction_bottom_at": "near k = (0.06, 0.06, 0.5)", "least_direct_gap_eV": 0.35, "least_direct_gap_at": "A", "band_gap_with_spin_orbit_eV": 0.1, "gap_type_with_spin_orbit": "direct, or nearly so", "least_direct_gap_with_spin_orbit_eV": 0.1}, "ground_state": {"method": "r²SCAN+rVV10", "program": "dft", "energy_above_hull_meV_per_atom": 37, "band_gap_eV": 0.0, "band_gap_with_spin_orbit_eV": 0.0, "magnetic_order": "none"}, "notes_on_the_results": {"notes": ["At their nearest, the two edges' k-points lie 0.19 Å⁻¹ apart.", "In so narrow a gap the coupling may have inverted the bands, which this calculation doesn't check.", "The remaining notes are on the crystal's structure and ground state.", "Learned potentials relaxed some other structures of this formula and put them higher, and DFT didn't calculate them, so one may still be lower.", "The ground state's bands, in r²SCAN+rVV10, touch or overlap only slightly, and that functional can close a real gap."], "on_the_method": {"known_error": "In our tests on 27 semiconductors to which it gave under 1 eV, HSE06 missed the measured gap by 0.2 eV on average."}}, "run_times": {"this_property": ["HSE06 single point with band energies, 12 runs (15 atoms): from 43 s (16 k-points, bands at 4 k-points) to 5.2 min (49 k-points, bands at 7 k-points) on 16 vCPUs, summing to 28 min.", "HSE06+SOC single point with band energies, 5 runs (15 atoms, 25 k-points): from 9.3 min (bands at 2 k-points) to 37 min (bands at 9 k-points) on 16 vCPUs, summing to 94 min.", "Together these used 33 vCPU-hours."]}}